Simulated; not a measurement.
{"formula": "WMo2Se6", "space_group": "P3m1", "property": "Seebeck coefficient against doping and temperature", "of": {"carriers": "holes"}, "method": {"name": "Boltzmann equation at a constant relaxation time, on HSE06's bands with spin–orbit coupling, as our own script fitted them to its levels and r²SCAN's", "program": "The DFT code and BoltzTraP2 26.3.1", "known_error": "In our only tests with gaps over 1 eV in r²SCAN, on three oxides and TiCoSb, whose gaps reach 2.2 eV, it fell short of all 14 measured coefficients, typically by a third. Our checks add no k-points between the lines that a note describes, so a value can occasionally be off by several times what they show, above all where many bands cross near an edge, as in a supercell."}, "notes": ["Each mass is that of one parabolic band with as many holes and the same conductivity or Seebeck coefficient.", "While one sign of carrier conducts, the coefficient depends on how the relaxation time changes with energy, and not on its length. The second set of values has scattering in proportion to the density of states, which in doped crystals missed measurements by more, nearly always falling short, and sometimes had the wrong sign.", "Doping only moves the Fermi level in the static crystal's bands, which is crude at 10²¹ per cm³. Phonon drag and polarons are left out, and whether the crystal can be so doped or so heated isn't calculated."], "caution": "Some of these results are doubtful; see the notes after them.", "values": {"net_doping_per_cm3": [1e+18, 1e+19, 1e+20, 1e+21], "seebeck_coefficient_microvolt_per_K": {"300 K": [416, 220, 73, 37], "600 K": [507, 311, 144, 67], "900 K": [575, 382, 203, 97]}, "seebeck_coefficient_with_scattering_by_density_of_states_microvolt_per_K": {"300 K": [398, 199, 5, -8], "600 K": [453, 254, 67, 1], "900 K": [501, 303, 116, 14]}, "seebeck_coefficient_by_axis_microvolt_per_K": {"a": {"300 K": [416, 219, 72, 35], "600 K": [506, 310, 142, 66], "900 K": [574, 380, 201, 96]}, "c": {"300 K": [null, null, 172, 66], "600 K": [null, null, 243, 86], "900 K": [691, 520, 316, 108]}}, "conductivity_over_relaxation_time_1e18_per_ohm_m_s": {"300 K": [0.055, 0.54, 4.4, 26], "600 K": [0.046, 0.45, 3.9, 25], "900 K": [0.039, 0.38, 3.4, 24]}, "conductivity_over_relaxation_time_by_axis_1e18_per_ohm_m_s": {"a": {"300 K": [0.083, 0.81, 6.5, 36], "600 K": [0.069, 0.68, 5.7, 36], "900 K": [0.057, 0.56, 5.1, 35]}, "c": {"300 K": [null, null, 0.14, 5.2], "600 K": [null, null, 0.14, 4.0], "900 K": [0.0015, 0.015, 0.18, 3.2]}}, "undoped_seebeck_coefficient_microvolt_per_K": {"600 K": 87, "900 K": 48}, "undoped_seebeck_coefficient_with_scattering_by_density_of_states_microvolt_per_K": {"600 K": 932, "900 K": 622}, "undoped_seebeck_coefficient_by_axis_microvolt_per_K": {"a": {"600 K": 187, "900 K": 101}, "c": {"600 K": -1197, "900 K": -744}}, "undoped_conductivity_over_relaxation_time_1e18_per_ohm_m_s": {"600 K": 2.6e-05, "900 K": 0.003}, "undoped_conductivity_over_relaxation_time_by_axis_1e18_per_ohm_m_s": {"a": {"600 K": 3.6e-05, "900 K": 0.0043}, "c": {"600 K": 5.7e-06, "900 K": 0.00057}}, "undoped_carriers_of_each_sign_per_cm3": {"600 K": 320000000000000.0, "900 K": 4.5e+16}, "fermi_level_below_the_valence_band_top_eV": {"300 K": [-0.07, -0.01, 0.12, 0.41], "600 K": [-0.19, -0.07, 0.09, 0.39], "900 K": [-0.34, -0.16, 0.04, 0.37]}, "conductivity_mass_in_electron_masses": {"300 K": [0.51, 0.52, 0.65, 1.1], "600 K": [0.61, 0.62, 0.73, 1.1], "900 K": [0.73, 0.74, 0.82, 1.2]}, "seebeck_mass_in_electron_masses": {"300 K": [0.55, 0.53, 0.54, 1.3], "600 K": [0.55, 0.56, 0.62, 1.1], "900 K": [0.64, 0.65, 0.71, 1.2]}, "highest_power_factor_over_relaxation_time_1e10_W_per_m_K2_s": {"300 K": 3.6, "600 K": 11, "900 K": 23}, "doping_at_that_power_factor_per_cm3": {"300 K": 1e+21, "600 K": 1e+21, "900 K": 1e+21}, "seebeck_coefficient_at_that_power_factor_microvolt_per_K": {"300 K": 37, "600 K": 67, "900 K": 97}, "with_a_coefficient_of_at_least_100_microvolt_per_K": {"highest_power_factor_over_relaxation_time_1e10_W_per_m_K2_s": {"300 K": 2.8, "600 K": 8.4, "900 K": 22}, "doping_at_that_power_factor_per_cm3": {"300 K": 2e+19, "600 K": 3e+20, "900 K": 9e+20}, "seebeck_coefficient_at_that_power_factor_microvolt_per_K": {"300 K": 166, "600 K": 101, "900 K": 100}}, "gap_of_these_bands_eV": 1.3}, "structure": {"cell": {"a": 3.303, "c": 20.275}, "sites": [["W", "1a", 0, 0, 0], ["Mo", "1a", 0, 0, 0.3535], ["Mo", "1b", "1/3", "2/3", 0.6765], ["Se", "1a", 0, 0, 0.5947], ["Se", "1a", 0, 0, 0.7583], ["Se", "1b", "1/3", "2/3", 0.0821], ["Se", "1b", "1/3", "2/3", 0.2718], ["Se", "1b", "1/3", "2/3", 0.4353], ["Se", "1b", "1/3", "2/3", 0.9179]], "relaxed_in": "r²SCAN+rVV10", "starting_structure": "a calculated one from the Alexandria database"}, "ground_state": {"method": "r²SCAN+rVV10", "program": "dft", "energy_above_hull_meV_per_atom": 9, "magnetic_order": "none"}, "notes_on_the_results": {"notes": ["The bands are r²SCAN's, corrected by a fit to HSE06's own levels at 35 k-points. Near the edges the fit misses a point that is left out of it by about 7 meV, on average.", "The bands have a gap of 1.30 eV, against a gap of 1.04 eV in r²SCAN with spin–orbit coupling.", "The sums count the calculated bands' states within 1.2 eV of the band edges, with BoltzTraP2's limit on the Fermi function's argument (fd._FD_XMAX) set to 60. For the second set, our script finds the mean squared velocity at each energy in bins of 0.005 meV, on up to eight randomly shifted k-meshes.", "BoltzTraP2 interpolated the bands from 538 k-points that symmetry leaves distinct, and misses further points near the edges by about 1 meV. The crystal's lattice planes lie up to 20.3 Å apart, so each k-point near a band edge was put on a line of 16 across the zone, at right angles to those planes. As a check, the sums were repeated with lines of half as many, and with a Fourier series that is smoother from one line to the next, each time with other random shifts. That changes the given tables of Seebeck coefficients and conductivities by 2% or less, with a coefficient's size taken as at least 86 μV/K and at most 500. The values along an axis are null wherever it conducts under 2% as well as the best, since the fit's errors of a few meV can exceed the bands' own dispersion along it.", "The undoped values hang on the gap, and the coefficient above all on the assumption that electrons and holes have the same relaxation time. At 600 and 900 K they hold only for a perfect crystal, since a real one's defects can outnumber so few carriers. At 300 K so few carriers cross the gap that they aren't given.", "The values without an axis are for grains of all orientations side by side. It can conduct under 5% as well along c as it does at best, so the coefficient there is of little use, and a few carriers of the other sign can set it.", "The highest power factor is sought among the dopings of 10¹⁷ to 10²¹ per cm³ that give the coefficient the carriers' own sign, and leave the Fermi level within 0.5 eV of the gap. At 300, 600 and 900 K it is still rising at one of those limits. At 300, 600 and 900 K its coefficient is under 100 μV/K in size, so the carriers' own conduction of heat would leave a poor thermoelectric.", "The remaining notes are on the crystal's structure and ground state.", "At its size, the gap in r²SCAN+rVV10 is typically 20 to 40% too narrow, by our tests, and can be under half the real one."]}, "run_times": {"this_property": ["r²SCAN single point, 2 runs (9 atoms): 16 s (98 k-points) and 16 s (242 k-points) on 4 vCPUs (AMD EPYC).", "r²SCAN single point with band energies, 2 runs (9 atoms, 98 k-points): 14 s (bands at 20 k-points) and 17 s (bands at 47 k-points) on 4 vCPUs (AMD EPYC).", "r²SCAN+SOC single point with band energies, 5 runs (9 atoms, 98 k-points): from 9 s (bands at 5 k-points) to 47 s (bands at 88 k-points) on 16 vCPUs (AMD EPYC), summing to 1.8 min.", "Gaussian-process model of a hybrid's correction to the bands, 3 runs: 1 to 2 s each on 4 vCPUs (Intel Xeon), summing to 5 s.", "HSE06+SOC single point with band energies, 2 runs (9 atoms, 25 k-points, light settings): 4.8 min (bands at 12 k-points) and 5.9 min (bands at 18 k-points) on 16 vCPUs.", "r²SCAN+SOC single point with band energies, 5 runs (9 atoms, 98 k-points): from 42 s to 72 s (both of those: bands at 84 k-points) on 16 vCPUs (Intel Xeon), summing to 4.6 min.", "BoltzTraP2, band interpolation and Boltzmann transport, 3 runs (9 atoms, 20 bands): from 36 s (274 irreducible k-points) to 2.1 min (538 irreducible k-points) on 4 vCPUs (AMD EPYC), summing to 3.8 min.", "Together these used 4.9 vCPU-hours."]}}